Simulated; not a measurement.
{"formula": "Rb3KZn2Pb2", "space_group": "Pm", "property": "band gap", "method": {"name": "HSE06, without phonons or spin–orbit coupling, but for the values that name the coupling", "program": "dft", "known_error": "In our tests on 27 semiconductors to which it gave under 1 eV, HSE06 missed the measured gap by 0.2 eV on average."}, "notes": ["The change that spin–orbit coupling makes to the gap is from HSE06 made self-consistent with it.", "Coordinates of k are in the reciprocal axes of the conventional cell."], "structure": {"cell": {"a": 6.908, "b": 6.698, "c": 7.187, "beta": 107.81}, "sites": [["Rb", "1a", 0, 0, 0], ["Rb", "1a", 0.3453, 0, 0.6719], ["Rb", "1b", 0.0468, 0.5, 0.3447], ["K", "1b", 0.7084, 0.5, 0.6767], ["Zn", "2c", 0.5226, 0.2491, 0.1782], ["Pb", "1a", 0.7678, 0, 0.4292], ["Pb", "1b", 0.2893, 0.5, 0.919]], "relaxed_in": "r²SCAN", "starting_structure": "a calculated one from the Open Quantum Materials Database"}, "values": {"band_gap_eV": 0.47, "gap_type": "indirect", "valence_top_at": "zone-boundary point k = (0.5, 0, −0.5)", "conduction_bottom_at": "Γ", "least_direct_gap_eV": 0.67, "least_direct_gap_at": "Γ", "band_gap_with_spin_orbit_eV": 0.48, "least_direct_gap_with_spin_orbit_eV": 0.77}, "ground_state": {"method": "r²SCAN", "program": "dft", "energy_above_hull_meV_per_atom": 9, "band_gap_eV": 0.5, "band_gap_with_spin_orbit_eV": 0.52, "magnetic_order": "none"}, "notes_on_the_results": {"notes": ["The coupling changes the ground state's gap by at most a third, and on average narrows its direct gaps by under a third of the least one, so the bands are taken not to be inverted by it."]}, "run_times": {"this_property": ["HSE06 single point with band energies, 3 runs (8 atoms): from 22 s (18 k-points, bands at 8 k-points) to 37 s (48 k-points, bands at 7 k-points) on 16 vCPUs (Intel Xeon), summing to 86 s.", "HSE06+SOC single point with band energies (8 atoms, 36 k-points, bands at 3 k-points): 3.3 min on 16 vCPUs (Intel Xeon).", "Together these used 75 vCPU-minutes."]}}